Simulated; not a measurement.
{"formula": "CaY2AlN", "space_group": "P4/mmm", "property": "optical response and colour of a metal", "method": {"name": "r²SCAN", "program": "dft", "known_error": "In our tests on 21 metals, its reflectance near 633 nm missed the measured one by 4 percentage points in the median, but by 19 to 28 in copper, TiN and AuAl₂, and in an earlier test by 38 in VN."}, "notes": ["The spectrum is that of independent particles, without local fields or spin–orbit coupling. The free electrons' damping isn't calculated, but taken as 0.1 eV. The transitions between bands are smeared by 0.1 eV, and their lifetimes, which would smooth peaks and dips, are left out.", "A reflectance is a flat surface's at normal incidence, and the colour is that of its mirror reflection in daylight. They and ε are means over polarisations. The film is free-standing and has that mean ε, and the sunlight is AM1.5G. The sphere is far smaller than the wavelength, and a value for a range is a mean over photon energy."], "caution": "Some of these results are doubtful; see the notes after them.", "structure": {"cell": {"a": 4.799, "c": 4.794}, "sites": [["Ca", "1a", 0, 0, 0], ["Y", "2e", 0, 0.5, 0.5], ["Al", "1c", 0.5, 0.5, 0], ["N", "1b", 0, 0, 0.5]], "relaxed_in": "r²SCAN", "starting_structure": "a calculated one from the Alexandria database"}, "values": {"unscreened_plasma_energy_of_free_electrons_eV": null, "polarisation_of_plasmon_and_onset": "none, as they are those of the mean ε", "lowest_plasmon_eV": null, "interband_onset_eV": null, "reflectance_percent": {"450 nm": 48, "550 nm": 48, "633 nm": 44, "650 nm": 43}, "permittivity_at_633_nm": {"ε1": 11, "ε2": 15}, "interband_ε2": {"0.5 eV": 26, "0.75 eV": 16, "1 eV": 14, "1.25 eV": 11, "1.5 eV": 12, "2 eV": 16, "3 eV": 12, "5 eV": 5.2}, "colour_CIELAB": {"L*": 75, "a*": -3, "b*": 0, "C*": 3}, "sunlight_absorbed_by_an_opaque_piece_percent": 56, "daylight_through_a_10_nm_film_percent": 25, "width_of_hyperbolic_range_eV": 0.0, "absorption_of_a_small_sphere_in_water_um2_per_um3": {"400 to 700 nm": 14, "700 to 1350 nm": 4.7}, "mean_interband_ε2_from_800_to_2500_nm": 15}, "ground_state": {"method": "r²SCAN", "program": "dft", "energy_above_hull_meV_per_atom": 35, "magnetic_order": "none"}, "notes_on_the_results": {"notes": ["In this method it is a semimetal, whose few free carriers depend on how the Fermi level is smeared. Their plasma energy comes out about 0.7 eV (0.6 across c and 1.0 along c), which is too rough to count as a value, and the plasmon gets none either.", "Up to 8 eV, the mean ε₂ of the transitions between bands has local peaks of 18 at 2.2 eV and 4.0 at 7.0 eV. It is already over 1 at 0.3 eV, the lowest energy that is looked at, so no onset is given.", "At 633 nm, depending on the polarisation, it reflects 43% across c and 45% along c, a contrast of 3 points by the unrounded values.", "The absorption of a small sphere of it in water has no strong, clear peak between 0.5 and 5 eV, but rises to 82 μm² per μm³ by 5 eV. The sphere's plasmon needs ε₁ near −3.5 and a small ε₂.", "From 3.51 eV to 3.90 eV, ε₁ is negative for one polarisation and positive for another, and that is the widest of several such stretches. But to count as hyperbolic it has to be larger in size than ε₂ in both, and no such range is 0.05 eV wide. Within that stretch it comes nearest at 3.68 eV, where ε is 0.38 + 7.9i across c and −3.5 + 6.5i along c.", "The remaining notes are on the crystal's structure and ground state.", "The ground state's bands, in r²SCAN, touch or overlap only slightly, and that functional can close a real gap."]}, "run_times": {"this_property": ["r²SCAN single point with independent-particle optics (5 atoms, 588 k-points, 294-point k-mesh for the optics, 68 bands, k·p interpolation between the k-points): 20 s on 4 vCPUs (AMD EPYC)."]}}